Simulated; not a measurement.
{"film": "amorphous Ta₂O₅", "guest": "Ca", "charge": "+2", "method": "Plane-wave PAW DFT in our DFT code, at Γ, in fixed periodic cells with one added atom of the guest. Many starts were proposed by a learned potential, and r²SCAN found every structure here, with a cutoff of 330 eV, coarse grids and a held total spin. Energies are single points at those structures, with a free spin and the program's search for lower electronic states, in r²SCAN, r²SCAN+rVV10 and PBEsol at 570 eV, and in HSE06 and DD-PBE0 at 510 eV. (The cutoffs are smooth, and the program's warnings quote their upper ends, 10% higher.) Another method may prefer another site, spin or path than r²SCAN's. DD-PBE0 is PBE0 with 1/ε∞ of exact exchange, here 0.23. A full shell with a wide gap was tested for a magnetic state only in r²SCAN. There is no spin–orbit coupling, and no thermal or zero-point term. A cell's highest filled and lowest empty Kohn–Sham levels are given where they lie at the guest, shifted for its images, which can put them outside the gap.", "cells": "The film is modelled by 6 periodic cells, with no surface, which were chosen from 8 for a low energy and a wide gap. First the learned potential PET-MAD-S 1.6 quenched them from the melt at a median rate of about 70 K/ps, with springs to keep hot anions from pairing. r²SCAN, in an earlier build of our DFT code, then aged each by keeping whichever of over 100 local disturbances lowered it, and r²SCAN+rVV10 relaxed it to zero stress. This record uses 3 of them.", "check_against_measurements": "This film and charge haven't been checked. In the method's main check, which it missed, singly charged ions' barriers in SiO₂ and As₂Se₃ were about a quarter too low. Six looser comparisons were from 56% too low to 31% too high, and four disputed or doubtful measurements were missed by factors of 2 to 9.", "known_errors": "Cells' barriers scatter by a median 21% of their mean. A missed chain leaves a barrier too high, and a missed site too low. Searched twice as hard from another seed, 11 barriers under 2.8 eV moved by a mean of 7% (37% at worst). Higher ones are usually too high: 11 moved by a mean of 12% (39% at worst), mostly downwards. The RPA, at r²SCAN's structures, differed from 113 full shells' barriers by a mean of 4%, and VASP's r²SCAN from 14 barriers by 1%. In cells four times as large, 9 barriers at charge +1 moved by a mean of 1.4%, and 3 other saddles weren't found again. Real films have rarer and deeper traps, and other defects, than a few small cells do.", "film_alone": {"atoms_in_a_cell": {"O": 75, "Ta": 30}, "density_g_per_cm3": 7.82, "r²SCAN_permittivity_at_Γ_as_a_median_of_three_cells": {"static": 22.33, "optical": 4.35}, "gap_at_Γ_eV": {"r²SCAN": 3.74, "r²SCAN+rVV10": 3.73, "PBEsol": 3.27, "HSE06": 4.81, "DD-PBE0": 5.39}}, "definitions": "A cell's barrier is the highest top on the lowest chain of hops found that takes the guest from its lowest site to a site at least 10 Å away, and counts from the lowest site. The search, in r²SCAN, pulled the guest from the low sites in many directions, ran elastic bands between some of them, converged the saddles that mattered, and relaxed to both sides of each. The other methods were run only at the first site and r²SCAN's one or two highest tops, so they can miss their own highest. It's that atom's own barrier, with no field and no other defect. The charge is the whole cell's, and the barrier has no correction for its images. The film's strain energy is that of its atoms as they stand, with the guest taken away, over the untouched film. Its lasting change compares the last site with the first, each emptied and relaxed. Two of the film's atoms count as bonded up to 0.33 Å over their covalent radii's sum, unless both are Si, Ge, B or P and they share two or more N, O or C neighbours. A bond is listed as broken or made only if their distance also changes by over 0.5 Å, and a metal's contacts with metals, Si or Ge aren't listed.", "this_charge's_mean_energy_over_the_stablest_at_mid-gap_eV": {"r²SCAN": 0.0, "HSE06": 0.0}, "mean_barrier_eV": {"r²SCAN": 2.52, "r²SCAN+rVV10": 2.54, "PBEsol": 2.3, "HSE06": 2.52, "DD-PBE0": 2.52}, "methods_spread_percent_of_r²SCAN's": 10, "methods_agree_on_the_cells'_order": true, "rates": {"about": "log₁₀ of the rate a second of such a move, from each method's mean barrier, with an assumed prefactor of 10¹³ a second, no field, and the film and the charge unchanged. An error of 0.2 eV is 1.5 powers of ten at 400 °C.", "100 °C": {"r²SCAN": -21.0, "r²SCAN+rVV10": -21.3, "PBEsol": -18.1, "HSE06": -21.0, "DD-PBE0": -21.0, "r²SCAN's_slowest_and_fastest_cells": [-27.0, -16.0]}, "400 °C": {"r²SCAN": -5.9, "r²SCAN+rVV10": -6.0, "PBEsol": -4.2, "HSE06": -5.9, "DD-PBE0": -5.9, "r²SCAN's_slowest_and_fastest_cells": [-9.2, -3.1]}}, "by_cell": {"cell 1": {"search": "152 pulls and 16 bands met 37 sites and 8 converged saddles, in 4,254 force calls, of which the last 3,684 gained little or nothing.", "barrier_eV": {"r²SCAN": 2.45, "r²SCAN+rVV10": 2.47, "PBEsol": 2.25, "HSE06": 2.43, "DD-PBE0": 2.44}, "r²SCAN": {"lowest_site": {"film's_bonds_changed": "none", "neighbours_Å": "O 2.35, O 2.37, O 2.42, O 2.50, O 2.54, O 2.57, O 2.67", "guest's_Bader_charge_e": 1.67, "cell's_moment_μB": 0, "film's_strain_energy_eV": 1.35, "atoms_within_3.6_Å_of_the_guest_xyz": "O 1.74 0.64 -1.44; O 0.59 1.98 1.16; O 0.94 -1.93 -1.12; O 2.16 -0.97 0.80; O -1.03 2.15 -0.86; O -2.46 0.13 -0.72; O -1.53 -2.19 0.00; O -0.43 0.51 -3.06; Ta 2.74 -1.19 -1.34; Ta -2.01 1.37 -2.35; Ta -1.18 3.19 0.81; Ta -0.47 -3.19 -1.50; O -1.96 2.13 2.09"}, "highest_top": {"distance_from_the_lowest_site_Å": 2.4, "film's_bonds_changed_since_then": {"broken": {"Ta–O": 1}}, "neighbours_Å": "O 2.17, O 2.21, O 2.23, O 2.42, O 2.62, O 2.71", "guest's_Bader_charge_e": 1.59, "cell's_moment_μB": 0, "film's_strain_energy_eV": 2.32, "atoms_within_3.6_Å_of_the_guest_xyz": "O -0.51 0.06 2.11; O 1.24 -1.32 -1.26; O -2.22 0.23 -0.02; O -0.08 1.11 -2.15; O -0.87 2.46 0.29; O -1.28 -1.23 -2.04; Ta 0.53 -0.51 -2.81; O 2.54 -0.21 1.66; Ta 1.13 0.42 2.83; O 1.13 2.10 1.96; Ta -2.43 1.21 1.64; Ta -0.56 2.95 -1.49; Ta -3.03 -0.75 -1.59; O 1.27 -3.03 1.32"}, "hops": [{"top_eV": 2.45, "neighbours_at_the_top_Å": "O 2.17, O 2.21, O 2.23, O 2.42, O 2.62, O 2.71", "next_site_eV": 0.3, "neighbours_there_Å": "O 2.29, O 2.29, O 2.32, O 2.32, O 2.44, O 2.78", "guest_moves_Å": 5.5, "film's_largest_move_Å": 0.2, "lesser_sites_passed": 1}, {"top_eV": 2.04, "neighbours_at_the_top_Å": "O 2.17, O 2.23, O 2.37, O 2.44, O 2.80, O 2.83", "next_site_eV": 0.69, "neighbours_there_Å": "O 2.24, O 2.35, O 2.51, O 2.51, O 2.58, O 2.74, O 2.88, O 2.93", "guest_moves_Å": 4.9, "film's_largest_move_Å": 0.2, "lesser_sites_passed": 1}, {"top_eV": 2.01, "neighbours_at_the_top_Å": "O 2.12, O 2.16, O 2.25, O 2.50, O 2.53, O 2.93", "next_site_eV": 1.36, "neighbours_there_Å": "O 2.24, O 2.25, O 2.27, O 2.30, O 2.62, O 2.66", "guest_moves_Å": 3.0, "film's_largest_move_Å": 0.3}], "film's_bonds_changed_at_the_end": "none", "lasting_change_in_the_film_eV": 0.0}}, "cell 2": {"search": "3 paths that a learned potential proposed, 280 pulls and 23 bands met 42 sites and 16 converged saddles, in 7,851 force calls, of which the last 4,910 gained little or nothing.", "barrier_eV": {"r²SCAN": 2.96, "r²SCAN+rVV10": 2.96, "PBEsol": 2.72, "HSE06": 3.04, "DD-PBE0": 3.02}, "r²SCAN": {"lowest_site": {"film's_bonds_changed": "none", "neighbours_Å": "O 2.33, O 2.38, O 2.40, O 2.52, O 2.57, O 2.58, O 2.75, O 2.98", "guest's_Bader_charge_e": 1.68, "cell's_moment_μB": 0, "film's_strain_energy_eV": 1.27, "atoms_within_3.6_Å_of_the_guest_xyz": "O -1.91 0.78 -1.08; O 0.12 -2.31 0.57; O 0.18 2.26 -0.77; O -2.07 -0.99 1.05; O 1.00 0.27 2.35; O 2.42 0.88 -0.01; O -1.39 1.54 1.80; O 1.07 -1.14 -2.53; Ta 2.00 2.77 -0.29; O 1.29 2.70 1.68; O 3.06 -1.30 -0.90; Ta -0.02 1.87 2.93; Ta -1.98 -2.87 0.62; Ta -1.64 2.86 -1.33"}, "highest_top": {"distance_from_the_lowest_site_Å": 8.1, "film's_bonds_changed_since_then": "none", "neighbours_Å": "O 2.15, O 2.18, O 2.21, O 2.22, O 2.59, O 2.92", "guest's_Bader_charge_e": 1.58, "cell's_moment_μB": 0, "film's_strain_energy_eV": 2.37, "atoms_within_3.6_Å_of_the_guest_xyz": "O -1.17 1.64 0.74; O 0.56 -1.92 0.86; O 0.23 -1.17 -1.86; O 0.72 1.80 -1.08; O -0.84 -0.18 2.44; O -2.53 -1.18 0.83; Ta 1.45 -2.49 -0.92; Ta -0.16 3.04 -0.03; Ta -2.66 0.62 1.49; O 1.83 0.22 2.55; Ta 0.86 -1.41 2.70; O 2.96 -1.23 -0.32; O -1.94 0.69 -2.53; O -3.28 1.15 -0.36; Ta -1.02 -0.85 -3.32"}, "hops": [{"top_eV": 2.95, "neighbours_at_the_top_Å": "O 2.19, O 2.21, O 2.29, O 2.58, O 2.68, O 2.84, O 3.00", "next_site_eV": 1.99, "neighbours_there_Å": "O 2.26, O 2.30, O 2.34, O 2.35, O 2.36, O 2.46, O 2.78", "guest_moves_Å": 4.5, "film's_largest_move_Å": 0.5}, {"top_eV": 2.24, "neighbours_at_the_top_Å": "O 2.17, O 2.19, O 2.29, O 2.30, O 2.81, O 2.82, O 2.82", "next_site_eV": 1.85, "neighbours_there_Å": "O 2.16, O 2.23, O 2.32, O 2.36, O 2.36, O 2.39", "guest_moves_Å": 1.7, "film's_largest_move_Å": 0.6}, {"top_eV": 2.5, "neighbours_at_the_top_Å": "O 2.17, O 2.21, O 2.28, O 2.28, O 2.38, O 2.72, O 2.88", "next_site_eV": 2.01, "neighbours_there_Å": "O 2.22, O 2.23, O 2.31, O 2.33, O 2.36, O 2.38, O 2.59, O 2.79", "guest_moves_Å": 2.9, "film's_largest_move_Å": 0.6}, {"top_eV": 2.96, "neighbours_at_the_top_Å": "O 2.15, O 2.18, O 2.21, O 2.22, O 2.59, O 2.92", "next_site_eV": 1.58, "neighbours_there_Å": "O 2.24, O 2.28, O 2.37, O 2.38, O 2.42, O 2.52, O 2.92", "guest_moves_Å": 3.0, "film's_largest_move_Å": 0.6}, {"top_eV": 2.15, "neighbours_at_the_top_Å": "O 2.14, O 2.20, O 2.23, O 2.44, O 2.79, O 2.87", "next_site_eV": 2.04, "neighbours_there_Å": "O 2.18, O 2.24, O 2.27, O 2.37, O 2.38, O 2.41, O 3.02", "guest_moves_Å": 1.8, "film's_largest_move_Å": 0.3}], "film's_bonds_changed_at_the_end": {"broken": {"Ta–O": 1}}, "lasting_change_in_the_film_eV": 0.0}}, "cell 3": {"search": "459 pulls and 36 bands met 83 sites and 31 converged saddles, in 13,429 force calls, of which the last 3,959 gained little or nothing.", "barrier_eV": {"r²SCAN": 2.15, "r²SCAN+rVV10": 2.17, "PBEsol": 1.94, "HSE06": 2.08, "DD-PBE0": 2.1}, "r²SCAN": {"lowest_site": {"film's_bonds_changed": {"broken": {"Ta–O": 1}, "made": {"Ta–O": 1}}, "neighbours_Å": "O 2.23, O 2.26, O 2.38, O 2.43, O 2.50, O 2.55, O 2.69, O 2.75", "guest's_Bader_charge_e": 1.62, "cell's_moment_μB": 0, "film's_strain_energy_eV": 1.93, "atoms_within_3.6_Å_of_the_guest_xyz": "O -1.04 1.42 1.36; O -0.98 -1.48 -1.41; O 1.31 1.68 -1.06; O 2.38 -0.47 0.04; O -0.34 -1.15 2.19; O -1.34 1.19 -1.82; O 1.66 1.32 1.66; O -2.47 -0.96 0.74; O 0.98 -0.33 -2.92; Ta -2.17 0.13 2.31; Ta 0.37 1.71 -2.72; Ta 2.98 1.60 0.22; O 1.05 -3.15 0.80; Ta 0.32 2.11 2.68; Ta 2.62 -2.26 0.02; Ta 0.01 -2.07 -2.89"}, "highest_top": {"distance_from_the_lowest_site_Å": 9.3, "film's_bonds_changed_since_then": {"broken": {"Ta–O": 2}, "made": {"Ta–O": 1}}, "neighbours_Å": "O 2.19, O 2.20, O 2.22, O 2.47, O 2.63, O 2.68, O 2.72, O 2.86", "guest's_Bader_charge_e": 1.58, "cell's_moment_μB": 0, "film's_strain_energy_eV": 2.43, "atoms_within_3.6_Å_of_the_guest_xyz": "O 1.44 0.37 -1.61; O -0.47 -0.12 2.15; O -2.00 -0.89 0.39; O -1.49 0.27 -1.95; O 2.44 -0.75 0.65; O 1.61 1.69 1.32; O 0.36 -2.49 1.03; O 0.00 -2.03 -2.01; Ta -1.34 -2.16 1.60; Ta 0.03 -0.37 -3.01; Ta 2.89 0.86 -0.34; Ta 0.24 1.43 2.80; O -0.83 2.78 1.76; Ta -3.14 -0.55 -1.26"}, "hops": [{"top_eV": 0.43, "neighbours_at_the_top_Å": "O 2.20, O 2.21, O 2.37, O 2.45, O 2.48, O 2.52, O 2.56, O 2.95, O 2.98", "next_site_eV": 0.22, "neighbours_there_Å": "O 2.17, O 2.21, O 2.33, O 2.36, O 2.45, O 2.46, O 2.71, O 2.88", "guest_moves_Å": 0.4, "film's_largest_move_Å": 1.2}, {"top_eV": 1.47, "neighbours_at_the_top_Å": "O 2.08, O 2.09, O 2.32, O 2.36, O 2.43, O 2.50, O 2.98", "next_site_eV": 0.58, "neighbours_there_Å": "O 2.17, O 2.24, O 2.36, O 2.38, O 2.54, O 2.68, O 2.94", "guest_moves_Å": 2.7, "film's_largest_move_Å": 0.7}, {"top_eV": 1.92, "neighbours_at_the_top_Å": "O 2.28, O 2.37, O 2.40, O 2.47, O 2.65, O 2.72, O 2.93, O 2.95, O 2.99", "next_site_eV": 1.01, "neighbours_there_Å": "O 2.19, O 2.23, O 2.28, O 2.29, O 2.42, O 2.92", "guest_moves_Å": 0.7, "film's_largest_move_Å": 1.3, "lesser_sites_passed": 3}, {"top_eV": 1.8, "neighbours_at_the_top_Å": "O 2.12, O 2.25, O 2.27, O 2.35, O 2.55, O 2.97", "next_site_eV": 1.48, "neighbours_there_Å": "O 2.17, O 2.24, O 2.31, O 2.33, O 2.38, O 2.46", "guest_moves_Å": 2.4, "film's_largest_move_Å": 1.2, "lesser_sites_passed": 1}, {"top_eV": 1.64, "neighbours_at_the_top_Å": "O 2.23, O 2.26, O 2.33, O 2.34, O 2.52, O 2.60, O 2.99", "next_site_eV": 0.45, "neighbours_there_Å": "O 2.36, O 2.38, O 2.45, O 2.47, O 2.57, O 2.65, O 2.79, O 2.90, O 2.99", "guest_moves_Å": 2.5, "film's_largest_move_Å": 1.2, "lesser_sites_passed": 4}, {"top_eV": 2.15, "neighbours_at_the_top_Å": "O 2.19, O 2.20, O 2.22, O 2.47, O 2.63, O 2.68, O 2.72, O 2.86", "next_site_eV": 0.48, "neighbours_there_Å": "O 2.29, O 2.31, O 2.41, O 2.42, O 2.65, O 2.77, O 2.86", "guest_moves_Å": 5.0, "film's_largest_move_Å": 1.0, "lesser_sites_passed": 2}], "film's_bonds_changed_at_the_end": {"broken": {"Ta–O": 2}, "made": {"Ta–O": 1}}, "lasting_change_in_the_film_eV": -0.33}}}, "run_times": ["further relaxations at one charge, in r²SCAN at the searches' cutoff, in our DFT code, 3 runs (106 atoms): 1,135 to 1,568 s each on 8 vCPUs (AMD EPYC, Intel Xeon).", "a stretch of the search for hops, in r²SCAN at the searches' cutoff, in our DFT code, 5 runs (106 atoms): 5,205 to 7,436 s each on 16 vCPUs (AMD EPYC, Intel Xeon).", "single points in r²SCAN, with the search for lower states, in our DFT code, 9 runs (105 to 106 atoms): 117 to 818 s each on 8 vCPUs (AMD EPYC, AMD EPYC 9755, Intel Xeon 6975P-C).", "single points in r²SCAN, then r²SCAN+rVV10, then PBEsol, with the search for lower states, in our DFT code, 7 runs (106 atoms): 126 to 680 s each on 8 vCPUs (AMD EPYC, Intel Xeon).", "single points in HSE06, then DD-PBE0, with the search for lower states, in our DFT code, 7 runs (106 atoms): 17 to 45 s each on one H100.", "relaxations of the film with the guest taken out, in r²SCAN at the searches' cutoff, in our DFT code, 3 runs (105 atoms): 310 to 603 s each on 4 vCPUs (AMD EPYC 9755, Intel Xeon).", "searches for saddles and their ends with a learned potential, and not DFT, 2 runs (106 atoms): 294 to 391 s each on one shared H100.", "saddles from proposed paths, in r²SCAN at the searches' cutoff, in our DFT code (106 atoms): 243 s on 8 vCPUs (AMD EPYC).", "bands that could complete a lower chain, in r²SCAN at the searches' cutoff, in our DFT code, 3 runs (106 atoms): 14 to 37 s each on one H100.", "a stretch of the search for hops, in r²SCAN at the searches' cutoff, in our DFT code (106 atoms): 385 s on one H100."]}